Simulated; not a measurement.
{"material": "Ge/Si on Si₀.₇₅Ge₀.₂₅(001)", "family": "junctions of silicon, germanium and tin", "design": {"substrate": "Si0.75Ge0.25", "face": "001", "first": "Ge", "second": "Si"}, "junction": "Ge/Si on Si₀.₇₅Ge₀.₂₅(001)", "substrate": "Si0.75Ge0.25", "face": "001", "method": "VASP. Each layer is strained to the substrate's lattice and relaxed in r²SCAN+rVV10. Its band edges are HSE06's, plus the shift that spin–orbit coupling gives the valence edge in r²SCAN. A superlattice of the two, relaxed in r²SCAN, lines them up. An alloy's conduction edge is the centre of its lowest unfolded valley.", "check_against_measurements": {"summary": "Against 19 measured junctions on (001), the barrier for holes missed by 0.10 eV on average, which passed narrowly. Most were measured by only one laboratory each, 17 have pure silicon as one side, and only three differ in tin, by up to 10%. The four barriers for electrons all join silicon to alloys with at most 35% germanium, so those in germanium-rich or tin alloys are unchecked, as are junctions of germanium with its tin alloys, the (110) face and the gaps.", "properties": {"barrier for holes": {"bar": "met", "least_change_taken_as_resolved": "0.2 eV"}, "barrier for electrons": {"bar": "missed, with only four measured junctions against the six needed, though those were 0.05 eV off on average", "least_change_taken_as_resolved": "0.2 eV"}}}, "limits": "The atoms are at rest and the interfaces abrupt. Each layer is taken as coherent and uniform, whether or not it could be grown so. This method's gaps are mostly too small, by up to about 0.3 eV in cubic III–V compounds, 0.5 in cubic II–VI ones and 0.9 in ZnO, so it can close a narrow gap that is really open.", "definition": "A barrier is the step in energy that a carrier meets in passing from the first layer into the second, as the mean of the superlattice's two interfaces. For electrons it is the second layer's conduction edge less the first's, and for holes the first layer's valence edge less the second's.", "barriers_eV": {"HSE06": {"electrons": -0.548, "holes": 0.831}, "HSE06 with spin–orbit coupling": {"electrons": -0.548, "holes": 0.926}}, "alignment_as_calculated": "of type II, with electrons in the second layer and holes in the first, whose edges lie 0.04 eV apart (within the method's error of touching)", "first_layer": {"material": "Ge", "cell": "four atoms", "unstrained_a_by_Vegards_law_A": 5.65, "mean_strain_in_plane_percent": -2.9, "strain_along_growth_axis_percent": 2.15, "mean_tensile_stress_in_plane_GPa": -4.7, "mean_bond_lengths_A": {"Ge–Ge": 2.417}, "band_gap_eV": {"HSE06": 0.681, "HSE06 with spin–orbit coupling": 0.583}, "HSE06_valleys_above_conduction_edge_eV": {"Δ": [-0.0, -0.0, 0.51], "L": [0.06, 0.06, 0.06, 0.06], "X": [0.22, 0.22, 0.67], "Γ": [0.43]}, "r2SCAN_splitting_of_top_two_valence_bands_eV": 0.148, "structure_before_relaxing": {"cell_A": [[3.879, 0.0, 0.0], [0.0, 3.879, 0.0], [0.0, 0.0, 5.809]], "symbols": ["Ge", "Ge", "Ge", "Ge"], "positions_A": [[0.0, 0.0, 0.726], [1.94, 0.0, 2.178], [1.94, 1.94, 3.63], [0.0, 1.94, 5.083]]}, "structure_after_relaxing": {"cell_A": [[3.879, 0.0, 0.0], [0.0, 3.879, 0.0], [0.0, 0.0, 5.771]], "symbols": ["Ge", "Ge", "Ge", "Ge"], "positions_A": [[-0.0, -0.0, 0.721], [1.94, 0.0, 2.164], [1.94, 1.94, 3.607], [0.0, 1.94, 5.05]]}}, "second_layer": {"material": "Si", "cell": "four atoms", "unstrained_a_by_Vegards_law_A": 5.432, "mean_strain_in_plane_percent": 0.99, "strain_along_growth_axis_percent": -0.77, "mean_tensile_stress_in_plane_GPa": 1.8, "mean_bond_lengths_A": {"Si–Si": 2.362}, "band_gap_eV": {"HSE06": 0.964, "HSE06 with spin–orbit coupling": 0.961}, "HSE06_valleys_above_conduction_edge_eV": {"Δ": [0.16, 0.16, 0.0], "X": [0.31, 0.31, 0.16], "L": [1.12, 1.12, 1.12, 1.12], "Γ": [2.22]}, "r2SCAN_splitting_of_top_two_valence_bands_eV": 0.117, "structure_before_relaxing": {"cell_A": [[3.879, 0.0, 0.0], [0.0, 3.879, 0.0], [0.0, 0.0, 5.382]], "symbols": ["Si", "Si", "Si", "Si"], "positions_A": [[0.0, 0.0, 0.673], [1.94, 0.0, 2.018], [1.94, 1.94, 3.364], [0.0, 1.94, 4.709]]}, "structure_after_relaxing": {"cell_A": [[3.879, 0.0, 0.0], [0.0, 3.879, 0.0], [0.0, 0.0, 5.39]], "symbols": ["Si", "Si", "Si", "Si"], "positions_A": [[-0.0, 0.0, 0.674], [1.94, -0.0, 2.021], [1.94, 1.94, 3.369], [0.0, 1.94, 4.716]]}}, "superlattice_before_relaxing": {"cell_A": [[3.879, 0.0, 0.0], [0.0, 3.879, 0.0], [0.0, 0.0, 33.484]], "symbols": ["Ge", "Ge", "Ge", "Ge", "Ge", "Ge", "Ge", "Ge", "Ge", "Ge", "Ge", "Ge", "Si", "Si", "Si", "Si", "Si", "Si", "Si", "Si", "Si", "Si", "Si", "Si"], "positions_A": [[0.0, 0.0, 0.721], [1.94, 0.0, 2.164], [1.94, 1.94, 3.607], [0.0, 1.94, 5.05], [0.0, 0.0, 6.493], [1.94, 0.0, 7.936], [1.94, 1.94, 9.379], [0.0, 1.94, 10.821], [0.0, 0.0, 12.264], [1.94, 0.0, 13.707], [1.94, 1.94, 15.15], [0.0, 1.94, 16.593], [0.0, 0.0, 17.988], [1.94, 0.0, 19.335], [1.94, 1.94, 20.683], [0.0, 1.94, 22.031], [0.0, 0.0, 23.378], [1.94, 0.0, 24.726], [1.94, 1.94, 26.073], [0.0, 1.94, 27.421], [0.0, 0.0, 28.768], [1.94, 0.0, 30.116], [1.94, 1.94, 31.463], [0.0, 1.94, 32.811]]}, "superlattice_after_relaxing": {"cell_A": [[3.879, 0.0, 0.0], [0.0, 3.879, 0.0], [0.0, 0.0, 33.484]], "symbols": ["Ge", "Ge", "Ge", "Ge", "Ge", "Ge", "Ge", "Ge", "Ge", "Ge", "Ge", "Ge", "Si", "Si", "Si", "Si", "Si", "Si", "Si", "Si", "Si", "Si", "Si", "Si"], "positions_A": [[0.0, 0.0, 0.704], [1.94, 0.0, 2.154], [1.94, 1.94, 3.599], [0.0, 1.94, 5.044], [0.0, 0.0, 6.489], [1.94, -0.0, 7.934], [1.94, 1.94, 9.379], [0.0, 1.94, 10.825], [-0.0, -0.0, 12.271], [1.94, -0.0, 13.716], [1.94, 1.94, 15.161], [-0.0, 1.94, 16.61], [-0.0, -0.0, 18.001], [1.94, -0.0, 19.34], [1.94, 1.94, 20.687], [-0.0, 1.94, 22.033], [-0.0, -0.0, 23.379], [1.94, -0.0, 24.726], [1.94, 1.94, 26.072], [-0.0, 1.94, 27.419], [0.0, 0.0, 28.765], [1.94, 0.0, 30.112], [1.94, 1.94, 31.459], [0.0, 1.94, 32.798]]}, "run_times": ["r²SCAN+rVV10 relaxation of a strained layer in VASP, 2 runs (4 atoms): 111 to 169 s each on 16 vCPUs (AMD EPYC, Intel Xeon).", "r²SCAN and HSE06 levels of a strained layer in VASP, 2 runs (4 atoms): 34 to 178 s each on 16 vCPUs (AMD EPYC, Intel Xeon).", "r²SCAN levels of a strained layer, without and with spin–orbit coupling, in VASP, 2 runs (4 atoms): 35 to 91 s each on 16 vCPUs (Intel Xeon).", "r²SCAN relaxation of the superlattice in VASP (24 atoms): 307 s on 16 vCPUs (AMD EPYC)."]}